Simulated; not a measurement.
{"material": "amorphous Ti₅₉Ba₂₄Ta₁₇ oxide", "family": "optical oxide films and glasses", "design": {"base": "Ti", "second": "Ta", "second_percent": 17, "third": "Ba", "third_percent": 24, "fourth": null, "fourth_percent": 0}, "nominal_atomic_percent": {"Ba": 8.44, "O": 64.85, "Ta": 5.98, "Ti": 20.74}, "method": "One cell of this glass, which learned potentials quenched from the melt and DFT then relaxed. One cell's values scatter about the glass's. Springs kept the hot anions from pairing. So fast a quench leaves more disorder than a real glass has, and the composition may really crystallise or unmix. VASP then calculated the cells in r²SCAN+rVV10 at one k-point, without spin. A cell counts as relaxed if no force is over 0.15 eV/Å. A learned potential proposes how the ions follow a strain or a field, and directions in which it slides are pinned. That can leave one cell's modulus a fifth too high. The moduli are Voigt's averages, an upper bound. Neighbours are counted within 1.32 times the cation's usual distance to its three nearest anions, and their means are over the cations. The mean bond length averages each kind of bond's median. The formation energy is from the elements' crystals and molecules, whose runs had their own cutoff and k-meshes, with no correction. The electrons' responses are plain r²SCAN's. The spectrum is of independent electrons on a finer mesh, with the empty bands raised by HSE06's shift. Tauc's line is fitted where α is 30,000 to 200,000 per cm, and no gap is given where it ends well below the cells' lowest transitions. The index is at 633 nm, from ε∞ in a finite field, with that spectrum's dispersion.", "check_against_measurements": {"summary": "Against measurements on dense films and bulk glasses of oxides and oxynitrides, this method's mean error, and its root-mean-square error in a change, were: density 1% low and 5% (45 cases); Young's modulus 18% low and 21% (29 cases); index 1% high and 3% (34 cases); dielectric constant κ 3% low and 37% (76 cases); Tauc gap 13% low and 23% (31 cases, and 1 with no value). Over amorphous materials of all sorts, they were 1% high and 2% for 50 bond lengths, and 1% high and 13% for 53 coordination numbers. No formation energy or thermal conductivity was compared.", "properties": {"density": {"bar": "met", "least_change_taken_as_resolved": "12%"}, "Young's modulus": {"bar": "missed, with an error in a change of 21% (23% among films), against a bar of 11% and 64% for predicting no change", "least_change_taken_as_resolved": "26%"}, "refractive index": {"bar": "missed, with an error in a change of 4.1% among films, against a bar of 3.5% and 19% for predicting no change", "least_change_taken_as_resolved": "7%"}, "dielectric constant κ": {"bar": "missed, with an error in a change of 37% (45% among films), against a bar of 15% and 90% for predicting no change", "least_change_taken_as_resolved": "57%"}, "Tauc gap": {"bar": "missed, with an error in a change of 23%, against a bar of 9% and 39% for predicting no change", "least_change_taken_as_resolved": "26%"}, "mean bond length": {"bar": "missed, with an error in a change of 2.7% among films, against a bar of 2% and 22% for predicting no change", "least_change_taken_as_resolved": "4%"}, "mean coordination number": {"bar": "missed, with an error in a change of 13% (15% among films), against a bar of 10% and 69% for predicting no change", "least_change_taken_as_resolved": "17%"}}}, "atoms_in_the_cell": {"Ba": 9, "O": 66, "Ta": 6, "Ti": 21}, "density_g_per_cm3": 5.029, "youngs_modulus_gpa": 80.469, "mean_coordination": 6.222, "mean_bond_length_angstrom": 2.235, "formation_energy_ev_per_atom": -3.308, "static_dielectric_constant": 19.793, "refractive_index": 2.103, "tauc_gap_ev": 4.394, "bulk_modulus_gpa": 71.148, "shear_modulus_gpa": 30.678, "electronic_dielectric_constant": 4.225, "hse06_gap_between_levels_at_gamma_ev": 4.419, "failures": [], "structure_from_the_learned_potential": {"cubic_cell_side_angstrom": 11.307, "positions_angstrom": {"Ba": [[2.66, 4.591, 8.838], [4.044, 6.468, 1.603], [0.787, 2.274, 5.911], [8.066, 7.755, 3.669], [7.317, 9.824, 0.108], [9.162, 2.242, 0.466], [9.529, 6.961, 9.717], [8.319, 1.345, 6.79], [4.568, 0.77, 8.594]], "O": [[3.274, 9.503, 8.324], [5.44, 1.927, 2.876], [1.286, 10.645, 0.728], [0.23, 6.26, 0.043], [9.488, 10.081, 9.659], [11.117, 6.538, 2.468], [2.355, 5.71, 3.415], [6.201, 2.599, 7.576], [6.456, 8.63, 5.564], [5.43, 5.291, 8.256], [4.261, 3.691, 1.283], [2.439, 1.112, 10.188], [4.384, 8.1, 3.879], [10.755, 1.838, 2.847], [7.665, 3.038, 3.874], [8.235, 6.982, 7.063], [2.679, 8.033, 6.143], [6.873, 3.541, 1.205], [3.188, 3.529, 6.437], [7.056, 2.51, 10.205], [7.137, 8.157, 9.228], [2.307, 3.067, 3.852], [10.623, 8.708, 0.358], [2.333, 1.776, 1.722], [9.609, 3.499, 5.888], [0.421, 3.698, 1.057], [0.736, 9.494, 6.403], [3.656, 9.961, 10.751], [1.33, 8.596, 2.833], [10.957, 1.061, 10.353], [0.436, 11.085, 4.158], [5.347, 7.78, 7.529], [8.132, 7.267, 0.974], [0.734, 10.155, 9.363], [10.064, 9.388, 3.482], [8.264, 4.451, 8.197], [9.067, 4.757, 2.301], [5.507, 8.689, 1.474], [10.858, 8.103, 7.965], [6.512, 5.642, 2.533], [7.43, 0.665, 1.704], [0.95, 2.754, 8.451], [8.863, 9.716, 7.006], [6.42, 10.452, 7.398], [10.797, 5.755, 7.319], [3.679, 10.808, 2.217], [6.308, 10.355, 3.609], [9.268, 4.878, 11.21], [8.847, 5.62, 4.875], [4.246, 7.221, 10.1], [2.175, 0.466, 7.395], [8.769, 0.493, 4.155], [1.578, 5.581, 5.869], [6.65, 5.598, 10.549], [4.035, 10.31, 5.71], [11.252, 4.227, 3.793], [4.746, 3.371, 9.893], [10.794, 0.512, 7.585], [0.054, 7.448, 5.05], [6.311, 0.889, 5.295], [4.425, 5.969, 5.675], [1.916, 7.176, 8.563], [2.131, 7.945, 0.17], [9.895, 11.09, 1.262], [4.633, 4.071, 3.841], [4.829, 1.03, 0.139]], "Ta": [[3.044, 0.074, 0.472], [0.925, 7.271, 6.891], [6.542, 3.829, 8.833], [10.99, 10.573, 11.023], [10.468, 9.995, 7.977], [7.668, 5.495, 0.875]], "Ti": [[0.768, 5.92, 4.068], [9.312, 4.068, 4.145], [10.686, 5.181, 1.187], [5.851, 10.519, 5.656], [6.277, 3.825, 2.986], [3.256, 4.63, 5.126], [9.166, 5.315, 6.785], [4.827, 9.533, 2.826], [7.035, 0.841, 3.386], [0.922, 2.761, 2.522], [2.546, 10.062, 6.823], [5.496, 2.69, 0.074], [1.023, 1.104, 8.964], [2.869, 8.403, 9.829], [10.176, 11.291, 3.15], [5.73, 6.895, 9.095], [3.778, 2.64, 2.684], [4.477, 7.71, 5.735], [0.615, 7.827, 1.192], [7.277, 8.579, 7.314], [0.396, 9.21, 4.232]]}}, "structure_relaxed_by_dft": {"cubic_cell_side_angstrom": 11.311, "positions_angstrom": {"Ba": [[2.711, 4.63, 8.75], [4.061, 6.472, 1.585], [0.822, 2.217, 5.902], [8.105, 7.706, 3.733], [7.405, 9.772, 0.167], [9.166, 2.243, 0.459], [9.551, 6.924, 9.712], [8.33, 1.332, 6.8], [4.58, 0.747, 8.612]], "O": [[3.31, 9.516, 8.342], [5.447, 1.938, 2.861], [1.295, 10.639, 0.739], [0.216, 6.257, 0.077], [9.496, 10.109, 9.67], [11.063, 6.563, 2.484], [2.34, 5.739, 3.388], [6.198, 2.594, 7.577], [6.433, 8.637, 5.558], [5.451, 5.311, 8.246], [4.22, 3.691, 1.262], [2.433, 1.096, 10.198], [4.352, 8.127, 3.883], [10.702, 1.879, 2.9], [7.677, 2.998, 3.875], [8.234, 6.98, 7.005], [2.677, 8.052, 6.168], [6.849, 3.559, 1.217], [3.186, 3.54, 6.393], [7.059, 2.527, 10.215], [7.163, 8.149, 9.217], [2.302, 3.092, 3.83], [10.619, 8.707, 0.35], [2.322, 1.748, 1.739], [9.642, 3.45, 5.881], [0.409, 3.68, 1.062], [0.727, 9.508, 6.417], [3.654, 9.945, 10.776], [1.31, 8.596, 2.851], [10.973, 1.056, 10.359], [0.42, 11.11, 4.156], [5.344, 7.794, 7.533], [8.153, 7.27, 0.999], [0.74, 10.105, 9.372], [10.044, 9.409, 3.479], [8.27, 4.462, 8.187], [9.064, 4.724, 2.306], [5.529, 8.671, 1.477], [10.817, 8.097, 7.934], [6.536, 5.644, 2.559], [7.467, 0.657, 1.733], [0.988, 2.77, 8.442], [8.859, 9.723, 7.008], [6.418, 10.453, 7.394], [10.804, 5.752, 7.289], [3.707, 10.815, 2.216], [6.31, 10.366, 3.622], [9.27, 4.869, 11.235], [8.894, 5.561, 4.857], [4.226, 7.22, 10.085], [2.183, 0.462, 7.424], [8.762, 0.481, 4.2], [1.588, 5.617, 5.852], [6.66, 5.607, 10.556], [4.023, 10.336, 5.741], [11.278, 4.245, 3.763], [4.753, 3.401, 9.884], [10.804, 0.515, 7.597], [0.032, 7.475, 5.049], [6.291, 0.903, 5.3], [4.426, 5.992, 5.645], [1.883, 7.207, 8.571], [2.12, 7.935, 0.179], [9.922, 11.107, 1.266], [4.628, 4.083, 3.821], [4.821, 1.043, 0.119]], "Ta": [[3.052, 0.071, 0.477], [0.909, 7.284, 6.883], [6.547, 3.832, 8.829], [11.006, 10.568, 11.031], [10.468, 9.996, 7.983], [7.669, 5.498, 0.886]], "Ti": [[0.752, 5.949, 4.058], [9.354, 3.988, 4.14], [10.682, 5.17, 1.226], [5.839, 10.537, 5.658], [6.292, 3.83, 3.014], [3.246, 4.653, 5.086], [9.172, 5.31, 6.757], [4.848, 9.533, 2.822], [7.04, 0.852, 3.407], [0.91, 2.745, 2.524], [2.541, 10.058, 6.851], [5.486, 2.708, 0.068], [1.023, 1.125, 8.971], [2.846, 8.415, 9.831], [10.152, 11.31, 3.157], [5.73, 6.907, 9.099], [3.776, 2.644, 2.67], [4.48, 7.734, 5.733], [0.602, 7.822, 1.197], [7.275, 8.579, 7.311], [0.373, 9.234, 4.23]]}}, "run_times": ["melt and quench on the learned potential PET-MAD-S 1.6 (with VASP's single points, to correct its pressure), 6 runs (100 to 102 atoms): 7,767 to 17,273 s each on 4 vCPUs (AMD EPYC).", "r²SCAN+rVV10 relaxation in VASP, 6 runs (100 to 102 atoms): 621 to 5,609 s each on 16 vCPUs (AMD EPYC, Intel Xeon).", "r²SCAN response to a field in VASP, 4 runs (100 to 102 atoms): 2,264 to 4,719 s each on 16 vCPUs (AMD EPYC).", "r²SCAN+rVV10 force constants in VASP, 4 runs (100 to 102 atoms): 715 to 2,508 s each on 16 vCPUs (AMD EPYC, Intel Xeon).", "r²SCAN+rVV10 elastic constants in VASP, 6 runs (100 to 102 atoms): 1,323 to 3,444 s each on 16 vCPUs (AMD EPYC, Intel Xeon).", "HSE06 levels in VASP, 4 runs (100 to 102 atoms): 321 to 469 s each on 16 vCPUs (AMD EPYC, Intel Xeon).", "r²SCAN optical spectrum in VASP, 4 runs (100 to 102 atoms): 921 to 1,343 s each on 16 vCPUs (AMD EPYC, Intel Xeon)."]}